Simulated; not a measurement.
{"formula": "Pd5Cu5B2", "space_group": "F-43m", "property": "orbital make-up of the electronic states", "method": {"name": "r²SCAN, with Löwdin's projections of the states", "program": "our DFT code", "known_error": "In our tests on 61 crystals, our DFT code and VASP agreed within 0.05 eV on a centre and 1 point on a share nine times in ten, but another choice of orbitals often changes a share by 10 to 60% of itself, and typically moves a centre by 0.1 eV, or by 0.3 for an early metal's d and 0.7 for a metal's p."}, "notes": ["Our DFT code projects the states on free atoms' orbitals, made orthogonal by Löwdin's method, and our own script averages over energy, so counts and shares are approximate.", "A shell's centre is the mean energy of the middle 80% of its filled states, over all its element's atoms, and its marks are the means around their 10% and 90% points. Its count includes its share of the bonds, so a formally empty shell has one too.", "Energies are from the Fermi level, and states are counted down to −12 eV, or −17 for B 2p. A shell may have gaps between its marks, so its centre is a mean and needn't be a level. Weight in a distant band can pull a mark far out, and the centre too.", "Densities of states are of both spins, and are converged to about 5%, except beside narrow peaks and in dips. Those at the Fermi level are averaged over about 0.1 eV, so beside a steep edge they take in its tail.", "The rest of the states lies in shells that aren't named, such as most elements' outer s, or in no orbital, as between the atoms. Most metals' empty p shells aren't projected on, so their neighbours' counts and shares take in part of that weight."], "values": {"filled_shells": {"Pd 4d": {"electrons_per_atom": 9.2, "centre_eV": -3.57, "lower_mark_eV": -6.0, "upper_mark_eV": -1.4}, "Cu 3d": {"electrons_per_atom": 9.8, "centre_eV": -2.51, "lower_mark_eV": -4.1, "upper_mark_eV": -1.4}, "B 2p": {"electrons_per_atom": 2.4, "centre_eV": -4.85, "lower_mark_eV": -6.8, "upper_mark_eV": -1.1}}, "states_at_the_fermi_level_per_eV_per_atom": 0.29, "mean_states_per_eV_per_atom_in_ranges_from_the_fermi_level": {"−1.5 to 0 eV": 0.85, "−0.3 to 0 eV": 0.37, "0 to 0.3 eV": 0.22, "0 to 1.5 eV": 0.28}, "shares_at_the_fermi_level_percent": {"Pd 4d": 29, "B 2p": 18, "Cu 3d": 17, "the rest": 36}, "states_at_the_fermi_level_per_eV_per_atom_of_its_element": {"Pd 4d": 0.2, "Cu 3d": 0.12, "B 2p": 0.31}}, "structure": {"cell": {"a": 10.517}, "sites": [["Pd", "16e", 0.1549, 0.1549, 0.1549], ["Pd", "24f", 0.3055, 0, 0], ["Cu", "16e", 0.9167, 0.9167, 0.9167], ["Cu", "24g", 0.5763, 0.25, 0.25], ["B", "16e", 0.362, 0.362, 0.362]], "relaxed_in": "r²SCAN", "starting_structure": "a measured one from the Crystallography Open Database"}, "ground_state": {"method": "r²SCAN", "program": "our DFT code", "energy_above_hull_meV_per_atom": 27, "magnetic_order": "none"}, "notes_on_the_results": {"notes": ["Within 1.5 eV of the Fermi level the density of states, per eV and atom and averaged over about 0.1 eV, is highest (2.69) at the lower end of that range. Within 1.5 eV of the Fermi level it is lowest (0.17) at +0.55 eV."]}, "run_times": {"this_property": ["Our DFT code, r²SCAN single point with density of states (24 atoms, 6×6×6 k-mesh, 11×11×11 k-mesh for the density of states): 64 s on 16 vCPUs (AMD EPYC)."]}}